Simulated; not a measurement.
{"formula": "LiCoO2", "space_group": "R-3m", "property": "an insulator's optical gap, which is its quasiparticle gap less the exciton's binding", "method": {"name": "G₀W₀ with the Bethe–Salpeter equation, starting from the crystal as relaxed in r²SCAN+U (U = 2.3 eV on Co)", "program": "dft", "as_run": ["Optical gap by G₀W₀ and the Bethe–Salpeter equation, in the DFT code, from r²SCAN's states on its structure from r²SCAN+U. Spin–orbit coupling, phonons and the ions' screening are left out."], "by_quantity": ["optical gap: G₀W₀ and the Bethe–Salpeter equation, for the lowest exciton, which may be dark or indirect"], "in_general": "The lowest singlet exciton's binding energy is taken off G₀W₀'s gap from r²SCAN, which copper can make 1 eV too low. Spin–orbit coupling, phonons and the ions' screening are left out. The result missed 45 measured optical gaps above 3 eV by 0.4 eV on average, against HSE06's 0.8. It was 0.3 eV too high in d⁰ and f⁰ oxides under 5 eV, probably partly because our basis is incomplete, and averaged 0.3 too low above 5 eV. The DFT code calculates the quasiparticle levels and solves the equation. Our own scripts extrapolate both in k-points and basis, subtract the binding from the gap, and use the Wannier–Mott formula for an exciton that is too wide.", "caveats": ["No parameter was fitted to measurement, but r²SCAN is G₀W₀'s usual start here because it came nearest to measured gaps in tests, which may have included this crystal."]}, "values": {"optical_gap_by_G₀W₀_and_the_Bethe–Salpeter_equation_in_eV": 1.5, "energy_of_the_lowest_direct_exciton_by_G₀W₀_and_the_Bethe–Salpeter_equation_in_eV": 1.54, "excess_of_the_least_direct_gap_over_the_band_gap_by_G₀W₀_before_the_exciton_in_eV": 0.04, "binding_energy_of_the_exciton_that_the_optical_gap_counts_in_eV": 1.45, "band_gap_by_G₀W₀_before_the_exciton_in_eV": 2.95, "is_found_to_have_a_dark_or_weak_lowest_exciton_with_no_bright_line_within_0.4_eV_(counted_as_no_if_its_brightness_isn't_calculated)": true}, "structure": {"cell": {"a": 2.807, "c": 14.002}, "sites": [["Li", "3a", 0, 0, 0], ["Co", "3b", 0, 0, 0.5], ["O", "6c", 0, 0, 0.2398]], "relaxed_in": "r²SCAN+U (U = 2.3 eV on Co)", "starting_structure": "a measured one from the Crystallography Open Database"}, "notes_on_the_results": {"notes": ["Optical gap by G₀W₀ and the Bethe–Salpeter equation, in the DFT code, from r²SCAN's states on its structure from r²SCAN+U. Spin–orbit coupling, phonons and the ions' screening are left out.", "Band gap by G₀W₀: 2.95 eV, indirect, from a point near k = (0.15, 0.07, 1.36) to a point near k = (0.27, 0, 1.14). At their nearest, the two edges' k-points lie 0.28 Å⁻¹ apart. The least direct gap is 2.99 eV, at a point near k = (0.25, 0.01, 1.11). Other k-points, in another valley or along a flat band, lie so near an edge in energy that whether the gap is direct is too close to tell. Taken at face value, the valence band is 0.03 eV lower at a point near k = (0.22, 0, 0.89) than at a point near k = (0.15, 0.07, 1.36). Here k is in the reciprocal axes of the conventional cell.", "On r²SCAN's bands, all moved by one shift, the equation binds the lowest singlet exciton by 1.43 eV below the least direct gap, with an electronic permittivity of 5.34 in the random-phase approximation, after numerical corrections to the 1.44 and 1.43 eV that meshes of 256 and 1331 k-points give. On G₀W₀'s own levels, by a run on a coarse mesh, that becomes 1.45 eV.", "The lowest singlet (2 states alike) is dark, with an oscillator strength under 0.0001 per nm³. It sets the optical gap all the same, since it can still absorb a little, by itself or with a phonon. The first bright line lies about 913 meV above it.", "Optical gap: 1.50 eV, with a numerical error of about 0.10 eV. The binding energy is taken off the band gap, which lies a little under the least direct one.", "If the gap lies between d levels of Co, it is among the least sure in GW, and two starts can differ by over 0.5 eV. "], "on_the_method": {"uncertainty_of_the_calculation": {"optical gap": "0.1 eV"}}}, "run_times": {"this_calculation": ["G₀W₀@r²SCAN quasiparticle energies with their ground state, 6 runs (4 atoms): from 3 s (16 k-points, 88 bands, 100 eV screening cutoff) to 6.8 min (16 k-points, 1,079 bands, 600 eV screening cutoff) on 4 vCPUs (Intel Xeon), summing to 12 min.", "r²SCAN+U single point with band energies (4 atoms, 1,323 k-points, bands at 23 k-points): 3 s on 4 vCPUs (Intel Xeon).", "r²SCAN single point, 2 runs (4 atoms): 1 s (256 k-points) and 2 s (1,323 k-points) on 4 vCPUs (Intel Xeon).", "r²SCAN single point with band energies, 5 runs (4 atoms): from 2 s (1,323 k-points, bands at 1 k-point) to 4 s (256 k-points, bands at 25 k-points) on 4 vCPUs (Intel Xeon), summing to 14 s.", "r²SCAN DFPT permittivity and Born charges with their ground state (4 atoms, 864 k-points, 864-point k-mesh for the field's response in a reduced basis, 2,592-point k-mesh for the sum of the electric susceptibility): 65 s on 4 vCPUs (Intel Xeon).", "BSE@r²SCAN singlet and triplet excitons with their ground state and RPA screening, 4 runs (4 atoms): from 7 s (256 k-points, 4 valence and 2 conduction bands, 26 empty bands in the screening, 50 eV screening cutoff) to 3.4 min (11×11×11 k-mesh, 4 valence and 2 conduction bands, 26 empty bands in the screening, 50 eV screening cutoff) on 16 vCPUs, summing to 4.0 min.", "BSE@G₀W₀@r²SCAN singlet exciton with its quasiparticle energies and ground state (4 atoms, 256 k-points, 4 valence and 2 conduction bands, 72 empty bands in the screening, 100 eV screening cutoff): 2.4 min on 16 vCPUs (Intel Xeon).", "Together these used 2.6 vCPU-hours."]}}